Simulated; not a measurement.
{"formula": "CsRbK2V2O7", "space_group": "C2/m", "property": "orbital make-up of the electronic states", "method": {"name": "r²SCAN, with Löwdin's projections of the states", "program": "our DFT code", "known_error": "In our tests on 61 crystals, our DFT code and VASP agreed within 0.05 eV on a centre and 1 point on a share nine times in ten, but another choice of orbitals often changes a share by 10 to 60% of itself, and typically moves a centre by 0.1 eV, or by 0.3 for an early metal's d and 0.7 for a metal's p."}, "notes": ["Our DFT code projects the states on free atoms' orbitals, made orthogonal by Löwdin's method, and our own script averages over energy, so counts and shares are approximate.", "A shell's centre is the mean energy of the middle 80% of its filled states, over all its element's atoms, and its marks are the means around their 10% and 90% points. Its count includes its share of the bonds, so a formally empty shell has one too.", "What a shell has below the lowest energy that is counted, as in the 2s bands of N, O and F, is left out, so its count can be short.", "Energies are from the valence-band top, and states are counted down to −12 eV, or −17 for Cs 5p, Rb 4p and K 3p. A shell may have gaps between its marks, so its centre is a mean and needn't be a level. Weight in a distant band can pull a mark far out, and the centre too.", "The shares of the highest filled and the lowest empty state are means over any states that are degenerate with them. Those within 0.3 eV can differ, since a flatter band nearby can outweigh that state.", "The rest of the states lies in shells that aren't named, such as most elements' outer s, or in no orbital, as between the atoms. Most metals' empty p shells aren't projected on, so their neighbours' counts and shares take in part of that weight.", "The empty d shell of Cs isn't projected on, so the other atoms' shares take in part of that weight.", "These states are calculated without spin–orbit coupling, which would split Cs 5p and Rb 4p.", "The remaining notes are on the crystal's structure and ground state.", "In a chromate or an alkali metal's vanadate, the gap in r²SCAN can be too wide, as four were by 15 to 23% in our tests."], "structure": {"cell": {"a": 10.826, "b": 6.502, "c": 7.377, "beta": 103.94}, "sites": [["Cs", "2a", 0, 0, 0], ["Rb", "2c", 0, 0, 0.5], ["K", "4i", 0.3162, 0, 0.3118], ["V", "4i", 0.3666, 0, 0.7952], ["O", "2b", 0, 0.5, 0], ["O", "4i", 0.2268, 0, 0.8551], ["O", "8j", 0.1215, 0.289, 0.3325]], "relaxed_in": "r²SCAN", "starting_structure": "a calculated one from the Open Quantum Materials Database"}, "values": {"filled_shells": {"Cs 5p": {"electrons_per_atom": 5.9, "centre_eV": -6.38, "lower_mark_eV": -6.5, "upper_mark_eV": -5.3}, "Rb 4p": {"electrons_per_atom": 6.0, "centre_eV": -8.77, "lower_mark_eV": -8.9, "upper_mark_eV": -8.6}, "K 3p": {"electrons_per_atom": 6.0, "centre_eV": -12.01, "lower_mark_eV": -12.1, "upper_mark_eV": -12.0}, "V 3d": {"electrons_per_atom": 3.0, "centre_eV": -2.58, "lower_mark_eV": -3.5, "upper_mark_eV": -1.9}, "O 2p": {"electrons_per_atom": 4.9, "centre_eV": -1.55, "lower_mark_eV": -3.1, "upper_mark_eV": -0.2}}, "shares_within_0.3_eV_of_the_valence_band_top_percent": {"O 2p": 98, "the rest": 2}, "shares_within_0.3_eV_of_the_conduction_band_bottom_percent": {"V 3d": 68, "O 2p": 26, "the rest": 6}, "shares_of_the_highest_filled_state_percent": {"O 2p": 99, "the rest": 1}, "shares_of_the_lowest_empty_state_percent": {"V 3d": 67, "O 2p": 24, "the rest": 9}}, "ground_state": {"method": "r²SCAN", "program": "our DFT code", "energy_above_hull_meV_per_atom": 37, "magnetic_order": "none"}, "notes_on_the_results": {"notes": ["The highest energy at which Cs 5p holds most of the states is −6.19 eV, and the next band begins 2.20 eV above that. The highest energy at which Rb 4p holds most of the states is −8.69 eV, and the next band begins 2.15 eV above that. The highest energy at which K 3p holds most of the states is −11.94 eV, and the next band begins 3.00 eV above that."]}, "run_times": {"this_property": ["Our DFT code, r²SCAN single point with density of states (13 atoms, 100 k-points, 800-point k-mesh for the density of states): 37 s on 16 vCPUs (Intel Xeon)."]}}